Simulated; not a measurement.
{"formula": "Cu2NiTi3(PO4)6", "space_group": "P1", "property": "relaxed structure and formation energy", "method": {"name": "r²SCAN+U (U = 3 eV on Cu, 2.4 eV on Ni and 1.4 eV on Ti)", "program": "dft", "known_error": "On oxides, oxysalts and halides of mono- and divalent Cu in our tests, each left out of the fit of its elements' energies, it missed measured formation enthalpies by 0.02 eV per atom on average. Its competing phases and elements may have used any of our builds. Put on one zero, their energies agreed within 0.13 meV per atom in nine of ten, but about one magnetic run in fifty ended in another state."}, "notes": ["A learned potential took the relaxation's first steps, and DFT finished it. No distortion of lower symmetry was looked for, except any that an order of spins or orbitals brings, so the crystal may be unstable against one.", "The hull is built from a list of measured and predicted phases of these elements, in the same method. Most of those were relaxed by a learned potential and then loosely by DFT, which in a few left the potential's cell as it was.", "The energies of the metals with a U, and of O₂, F₂ and Cl₂, each have a shift that is fitted to measured formation enthalpies.", "A label such as Cu1 counts that element's sites, in the structure's order.", "The formation energy is relative to Cu's fitted energy, Ni's fitted energy, Ti's fitted energy, black P (measured enthalpies usually start from red P or else from white P, which lies higher) and O₂'s fitted energy.", "Its gap is called direct or indirect in the zone of the magnetic cell, which is twice as large as the crystal's primitive cell and folds its bands.", "In our tests on ten oxides and oxychlorides of divalent Cu, the gap in r²SCAN with a U missed measured ones by 0.4 eV on average, and was from 1.0 too narrow to 0.4 too wide.", "r²SCAN+U can choose the wrong magnetic order, or give one to a crystal that really has none.", "Where Cu is beyond divalent, the gap and the moments can be false: r²SCAN with a U gave both to LaCuO₃, whose films are paramagnetic metals (Wang et al., arXiv:2504.07369, 2025).", "With a U, an order of the d orbitals can distort a crystal far more than it really does."], "caution": "Some of these results are doubtful; see the notes after them.", "values": {"formation_energy_eV_per_atom": -2.442, "energy_above_hull_meV_per_atom": 41, "band_gap_eV": 1.1, "gap_is_direct": true, "least_direct_gap_eV": 1.1, "density_g_per_cm3": 3.46, "volume_Å3_per_atom": 12.0, "magnetic_order": "antiferromagnetic", "kind_of_order_is_decided_in_this_method": true, "net_moment_μB_per_formula_unit": 0.0, "dimensions_of_bonding": 3, "is_polar": true, "nearest_neighbours_Å": {"P–O": 1.48, "Ti–O": 1.85, "Cu–O": 1.97, "Ni–O": 1.97}, "neighbours": {"Cu1": "6 O at 1.97 to 2.31 Å", "Cu2": "6 O at 2.00 to 2.38 Å", "Ni": "6 O at 1.97 to 2.13 Å [NiO₆ octahedron, angles 78 to 103°]", "Ti1 and Ti2": "6 O at 1.86 to 2.09 Å [TiO₆ octahedron, uneven bonds, angles 77 to 100°]", "Ti3": "6 O at 1.85 to 2.13 Å [TiO₆ octahedron, uneven bonds, angles 75 to 100°]", "P1, P2, P3, P4, P5 and P6": "4 O at 1.48 to 1.58 Å", "O1, O16 and O20": "1 P at 1.48 Å and 1 Ni at 1.97 to 1.98 Å (P–O–Ni 147 to 151°)", "O2, O10, O11, O14, O15 and O22": "1 P at 1.54 to 1.56 Å, 1 Ti at 1.97 to 2.04 Å and 1 Cu at 2.18 to 2.38 Å", "O3, O19 and O23": "1 P at 1.51 to 1.52 Å, 1 Ni at 2.05 to 2.13 Å and 1 Cu at 1.97 to 2.19 Å", "O4, O5, O8, O9, O12, O13, O17, O21 and O24": "1 P at 1.53 to 1.55 Å and 1 Ti at 1.85 to 1.89 Å (P–O–Ti 153 to 157°)", "O6, O7 and O18": "1 P at 1.56 to 1.58 Å, 1 Cu at 2.00 Å and 1 Ti at 2.07 to 2.13 Å"}, "shortest_distances_of_other_pairs_Å": {"Cu–Ni": 2.82, "Cu–Ti": 2.95}, "lowest_mixture_of_other_formulas": [{"formula": "TiP2O7", "space_group": "P2_1/c", "share_of_atoms": 0.389, "formation_energy_eV_per_atom": -2.761, "structure_is_by_analogy": true}, {"formula": "NiTi2O2(PO4)2", "space_group": "P2_1/c", "share_of_atoms": 0.333, "formation_energy_eV_per_atom": -2.706, "structure_is_from": "the Materials Project"}, {"formula": "Cu3(PO4)2", "space_group": "P-1", "share_of_atoms": 0.217, "formation_energy_eV_per_atom": -1.772, "structure_is_from": "the Materials Project"}, {"formula": "CuNiP2O7", "space_group": "P-1", "share_of_atoms": 0.061, "formation_energy_eV_per_atom": -2.016, "structure_is_by_analogy": true}], "energy_above_that_mixture_meV_per_atom": 41}, "structure": {"cell": {"a": 8.256, "b": 8.515, "c": 8.519, "alpha": 60.48, "beta": 61.14, "gamma": 61.11}, "sites": [["Cu", "1a", 0, 0, 0], ["Cu", "1a", 0.5003, 0.4953, 0.5093], ["Ni", "1a", 0.861, 0.8615, 0.8643], ["Ti", "1a", 0.1389, 0.1511, 0.1454], ["Ti", "1a", 0.3564, 0.3604, 0.3568], ["Ti", "1a", 0.6418, 0.653, 0.6494], ["P", "1a", 0.0547, 0.4714, 0.7527], ["P", "1a", 0.2502, 0.9609, 0.5476], ["P", "1a", 0.4478, 0.7615, 0.0416], ["P", "1a", 0.5521, 0.253, 0.9643], ["P", "1a", 0.7533, 0.0508, 0.462], ["P", "1a", 0.9446, 0.5412, 0.2587], ["O", "1a", 0.0322, 0.6221, 0.8084], ["O", "1a", 0.0589, 0.2755, 0.9129], ["O", "1a", 0.0944, 0.9574, 0.7396], ["O", "1a", 0.1033, 0.4733, 0.3444], ["O", "1a", 0.1849, 0.0092, 0.383], ["O", "1a", 0.2474, 0.927, 0.0457], ["O", "1a", 0.2566, 0.4396, 0.5895], ["O", "1a", 0.3344, 0.1154, 0.4882], ["O", "1a", 0.3855, 0.1877, 0.0101], ["O", "1a", 0.4106, 0.7632, 0.5617], ["O", "1a", 0.413, 0.6018, 0.2366], ["O", "1a", 0.4938, 0.6965, 0.8795], ["O", "1a", 0.495, 0.3315, 0.118], ["O", "1a", 0.5647, 0.4137, 0.7697], ["O", "1a", 0.5939, 0.2511, 0.4284], ["O", "1a", 0.6051, 0.8197, 0.0132], ["O", "1a", 0.684, 0.8891, 0.507], ["O", "1a", 0.7439, 0.5536, 0.4215], ["O", "1a", 0.7466, 0.0927, 0.9628], ["O", "1a", 0.8132, 0.0192, 0.616], ["O", "1a", 0.8876, 0.522, 0.6833], ["O", "1a", 0.9132, 0.0602, 0.2631], ["O", "1a", 0.9464, 0.7321, 0.1047], ["O", "1a", 0.986, 0.3838, 0.1917]], "relaxed_in": "r²SCAN+U (U = 3 eV on Cu, 2.4 eV on Ni and 1.4 eV on Ti)", "before_relaxation": {"source": "a calculated one from the Materials Project", "space_group": "R3", "cell": {"a": 8.622, "c": 20.917}, "sites": [["Cu", "3a", 0, 0, 0], ["Cu", "3a", 0, 0, 0.4979], ["Ni", "3a", 0, 0, 0.1395], ["Ti", "3a", 0, 0, 0.3526], ["Ti", "3a", 0, 0, 0.6409], ["Ti", "3a", 0, 0, 0.854], ["P", "9b", 0.0012, 0.7064, 0.7468], ["P", "9b", 0.0418, 0.3744, 0.9124], ["O", "9b", 0.0035, 0.2011, 0.1854], ["O", "9b", 0.0215, 0.1839, 0.9196], ["O", "9b", 0.0237, 0.838, 0.4188], ["O", "9b", 0.1454, 0.4771, 0.9736], ["O", "9b", 0.1449, 0.6674, 0.4736], ["O", "9b", 0.1484, 0.6723, 0.3541], ["O", "9b", 0.1666, 0.4847, 0.2446], ["O", "9b", 0.1685, 0.6894, 0.7395]]}}, "notes_on_the_results": {"notes": ["The crystal's relaxation began in space group R3 with 36 atoms in the primitive cell, and didn't keep that symmetry.", "Through its 6 O, Cu1 shares faces with 1 Ni and 1 Ti, and corners with 6 P. Through its 6 O, Cu2 shares faces with 2 Ti, and corners with 6 P. Through its 6 O, Ni shares a face with 1 Cu, and corners with 6 P. Through its 6 O, each Ti shares a face with 1 Cu, and corners with 6 P. Through its 4 O, each P shares corners with 2 Cu, 1 Ni and 3 Ti.", "No other structure of this formula was found to lie lower.", "Occupations of the d shells' natural orbitals, out of 1 for each spin, with U = 3 eV on Cu and 2.4 eV on Ni and 1.4 eV on Ti: Cu1, majority 1.00 × 2, 0.99 × 3 and minority 1.00 × 3, 0.99, 0.23; Cu2, majority 1.00 × 3, 0.99 × 2 and minority 1.00 × 3, 0.99, 0.25; Ni, majority 1.00 × 3, 0.99 × 2 and minority 1.00 × 3, 0.12, 0.11; Ti3, 0.27, 0.26, 0.18, 0.17, 0.15 in both spins. Other sites are left out.", "The electrons with a U may settle in several states, and this is the lowest that a search found in this cell. The orbitals with a U have less symmetry than the starting structure, and the atoms were free to follow."]}, "run_times": {"relaxation_and_ground_state": ["The learned potential PET-OMat, first guess at the structure, which DFT may not use (36 atoms): 12 s on 4 vCPUs (AMD EPYC).", "r²SCAN+U single point (36 atoms, 3×3×3 k-mesh, spin-polarised): 46 s on 16 vCPUs (AMD EPYC).", "r²SCAN+U search for the lowest filling of the orbitals, 2 runs (36 atoms, spin-polarised, light settings): 4.4 min (8 k-points) and 10 min (9 k-points) on 4 vCPUs (AMD EPYC).", "r²SCAN+U search for the lowest filling of the orbitals (72 atoms, 4 k-points, spin-polarised, light settings): 35 s on 16 vCPUs (AMD EPYC).", "r²SCAN+U single point, 54 runs: from 15 s (36 atoms, 3×3×3 k-mesh, light settings) to 4.0 min (72 atoms, 60 k-points, spin-polarised) on 16 vCPUs, summing to 46 min.", "r²SCAN+U relaxation, 4 runs (36 atoms): from 30 s (48 k-points, 2 steps) to 2.2 min (3×3×3 k-mesh, 24 steps) on 16 vCPUs (AMD EPYC), summing to 6.1 min.", "r²SCAN+U single point with band energies, 2 runs (72 atoms, 60 k-points, spin-polarised): 4.2 min (bands at 69 k-points) and 5.6 min (bands at 94 k-points) on 16 vCPUs (AMD EPYC).", "Together these used 18 vCPU-hours."]}}